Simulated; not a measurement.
{"formula": "MgCd2S3", "space_group": "Cmc2_1", "property": "Seebeck coefficient against doping and temperature", "of": {"carriers": "electrons"}, "method": {"name": "Boltzmann equation at a constant relaxation time, on HSE06's bands with spin–orbit coupling, as our own script fitted them to its levels and r²SCAN's", "program": "The DFT code and BoltzTraP2 26.3.1", "known_error": "In our only tests with gaps over 1 eV in r²SCAN, on three oxides and TiCoSb, whose gaps reach 2.2 eV, it fell short of all 14 measured coefficients, typically by a third."}, "notes": ["BoltzTraP2 interpolated the bands from 99 k-points that symmetry leaves distinct, and misses further points near the edges by about 1 meV.", "Each mass is that of one parabolic band with as many electrons and the same conductivity or Seebeck coefficient.", "The values without an axis are for grains of all orientations side by side.", "While one sign of carrier conducts, the coefficient depends on how the relaxation time changes with energy, and not on its length. The second set of values has scattering in proportion to the density of states, which in doped crystals missed measurements by more, nearly always falling short, and sometimes had the wrong sign.", "The highest power factor is sought among the dopings of 10¹⁷ to 10²¹ per cm³ that give the coefficient the carriers' own sign, and leave the Fermi level within 0.5 eV of the gap.", "Doping only moves the Fermi level in the static crystal's bands, which is crude at 10²¹ per cm³. Phonon drag and polarons are left out, and whether the crystal can be so doped or so heated isn't calculated.", "The remaining notes are on the crystal's structure and ground state.", "The gap in r²SCAN is typically 20 to 30% too narrow, by our tests."], "caution": "Some of these results are doubtful; see the notes after them.", "values": {"net_doping_per_cm3": [1e+18, 1e+19, 1e+20, 1e+21], "seebeck_coefficient_microvolt_per_K": {"300 K": [-301, -126, -33, null], "600 K": [-391, -202, -66, null], "900 K": [-446, -253, -95, null]}, "seebeck_coefficient_with_scattering_by_density_of_states_microvolt_per_K": {"300 K": [-252, -90, -16, null], "600 K": [-340, -155, -34, null], "900 K": [-392, -201, -53, null]}, "seebeck_coefficient_by_axis_microvolt_per_K": {"a": {"300 K": [-301, -126, -33, null], "600 K": [-391, -202, -66, null], "900 K": [-446, -253, -95, null]}, "b": {"300 K": [-301, -127, -33, null], "600 K": [-392, -202, -66, null], "900 K": [-446, -253, -95, null]}, "c": {"300 K": [-302, -126, -33, null], "600 K": [-392, -202, -66, null], "900 K": [-446, -253, -95, null]}}, "conductivity_over_relaxation_time_1e18_per_ohm_m_s": {"300 K": [0.12, 1.2, 10, null], "600 K": [0.12, 1.1, 10, null], "900 K": [0.11, 1.1, 9.8, null]}, "conductivity_over_relaxation_time_by_axis_1e18_per_ohm_m_s": {"a": {"300 K": [0.12, 1.2, 9.9, null], "600 K": [0.11, 1.1, 9.8, null], "900 K": [0.11, 1.1, 9.5, null]}, "b": {"300 K": [0.12, 1.2, 10, null], "600 K": [0.12, 1.1, 9.8, null], "900 K": [0.11, 1.1, 9.6, null]}, "c": {"300 K": [0.13, 1.2, 11, null], "600 K": [0.12, 1.2, 10, null], "900 K": [0.12, 1.1, 10, null]}}, "fermi_level_above_the_conduction_band_bottom_eV": {"300 K": [-0.02, 0.07, 0.32, null], "600 K": [-0.1, 0.04, 0.31, null], "900 K": [-0.21, -0.01, 0.29, null]}, "conductivity_mass_in_electron_masses": {"300 K": [0.23, 0.24, 0.28, null], "600 K": [0.24, 0.25, 0.28, null], "900 K": [0.25, 0.26, 0.29, null]}, "seebeck_mass_in_electron_masses": {"300 K": [0.22, 0.22, 0.24, null], "600 K": [0.23, 0.23, 0.24, null], "900 K": [0.23, 0.23, 0.24, null]}, "highest_power_factor_over_relaxation_time_1e10_W_per_m_K2_s": {"300 K": 1.9, "600 K": 5.3, "900 K": 9.4}, "doping_at_that_power_factor_per_cm3": {"300 K": 9e+18, "600 K": 3e+19, "900 K": 5e+19}, "seebeck_coefficient_at_that_power_factor_microvolt_per_K": {"300 K": -134, "600 K": -135, "900 K": -137}, "gap_of_these_bands_eV": 2.92}, "structure": {"cell": {"a": 12.341, "b": 7.125, "c": 6.669}, "sites": [["Mg", "4a", 0, 0.1645, 0], ["Cd", "8b", 0.1652, 0.3313, 0.4989], ["S", "4a", 0, 0.1559, 0.3675], ["S", "8b", 0.1617, 0.3289, 0.8817]], "relaxed_in": "r²SCAN", "starting_structure": "a calculated one from the Alexandria database"}, "ground_state": {"method": "r²SCAN", "program": "dft", "energy_above_hull_meV_per_atom": 8, "magnetic_order": "none"}, "notes_on_the_results": {"notes": ["The bands are r²SCAN's, corrected by a fit to HSE06's own levels at 38 k-points. Near the edges the fit misses a point that is left out of it by about 3 meV, on average.", "The bands have a gap of 2.92 eV, against a gap of 2.39 eV in r²SCAN with spin–orbit coupling.", "Within 0.3 eV of their bottom, the conduction bands have minima at Γ (one valley).", "A null Seebeck coefficient at one doping is where the Fermi level would lie over 0.5 eV beyond the gap, which wasn't calculated."]}, "run_times": {"this_property": ["r²SCAN+SOC single point with band energies, 4 runs (12 atoms, 36 k-points): from 21 s (bands at 8 k-points) to 94 s (bands at 58 k-points) on 16 vCPUs, summing to 3.2 min.", "Gaussian-process model of a hybrid's correction to the bands, 3 runs: 1 to 2 s each on 4 vCPUs (Intel Xeon), summing to 4 s.", "HSE06+SOC single point with band energies, 3 runs (12 atoms, 3×3×3 k-mesh, light settings): from 87 s to 2.3 min (both of those: bands at 9 k-points) on 32 vCPUs, summing to 5.8 min.", "BoltzTraP2, band interpolation and Boltzmann transport (12 atoms, 22 bands, 99 irreducible k-points): 5 s on 4 vCPUs (Intel Xeon).", "BoltzTraP2, band interpolation and search for valleys (12 atoms, 22 bands, 99 irreducible k-points): 4 s on 4 vCPUs (Intel Xeon).", "Together these used 4.0 vCPU-hours."]}}